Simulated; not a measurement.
{"formula": "C10H8N2O6V2Zn", "space_group": "P-1", "property": "band gap under pressure", "method": {"name": "r²SCAN+rVV10, from cells of slightly less and more volume with the shape and atoms relaxed, at 0 K", "program": "dft", "known_error": "In our tests of r²SCAN on nine mostly stiff crystals without moments, the gap's dE/d ln V was on average 1.0 eV from the measured one and its dE/dP 7 meV per GPa, though a soft crystal's error per GPa can be many times that."}, "notes": ["Its molecules, chains or layers are only weakly bound to one another, so the modulus, and any slope per GPa, is rough.", "The remaining notes are on the crystal's structure and ground state.", "The gap in r²SCAN+rVV10 is typically 20 to 30% too narrow, by our tests."], "values": {"gap_slope_with_pressure_meV_per_GPa": -104, "gap_slope_with_log_volume_eV": 2.26, "least_direct_gap_slope_with_log_volume_eV": 2.14, "hydrostatic_bulk_modulus_GPa": 21.8}, "structure": {"cell": {"a": 7.986, "b": 8.084, "c": 10.214, "alpha": 72.06, "beta": 84.24, "gamma": 76.42}, "sites": [["N", "2i", 0.0905, 0.2618, 0.0742], ["N", "2i", 0.1227, 0.9284, 0.7672], ["H", "2i", 0.0801, 0.4172, 0.6782], ["H", "2i", 0.1344, 0.748, 0.1834], ["H", "2i", 0.1904, 0.069, 0.5717], ["H", "2i", 0.3019, 0.3736, 0.0576], ["H", "2i", 0.3048, 0.4804, 0.8022], ["H", "2i", 0.3457, 0.8108, 0.0556], ["H", "2i", 0.4668, 0.1046, 0.6424], ["H", "2i", 0.455, 0.0264, 0.1124], ["Zn", "2i", 0.0938, 0.1423, 0.2844], ["V", "2i", 0.2344, 0.7269, 0.4764], ["V", "2i", 0.3785, 0.3891, 0.3463], ["C", "2i", 0.0329, 0.7691, 0.9904], ["C", "2i", 0.0381, 0.7167, 0.1332], ["C", "2i", 0.0832, 0.3744, 0.7897], ["C", "2i", 0.1606, 0.8608, 0.9008], ["C", "2i", 0.2071, 0.4099, 0.8572], ["C", "2i", 0.2075, 0.3497, -0.0001], ["C", "2i", 0.2291, 0.0152, 0.6779], ["C", "2i", 0.3128, 0.8746, 0.9488], ["C", "2i", 0.3814, 0.0365, 0.7176], ["C", "2i", 0.4239, 0.9632, 0.855], ["O", "2i", 0.0599, 0.7734, 0.571], ["O", "2i", 0.2305, 0.8913, 0.3301], ["O", "2i", 0.2388, 0.5243, 0.4418], ["O", "2i", 0.2824, 0.234, 0.3325], ["O", "2i", 0.4179, 0.513, 0.1946], ["O", "2i", 0.4223, 0.7046, 0.5637]], "relaxed_in": "r²SCAN+rVV10", "starting_structure": "a measured one from the Crystallography Open Database"}, "ground_state": {"method": "r²SCAN+rVV10", "program": "dft", "energy_above_hull_meV_per_atom": 163, "band_gap_eV": 2.73, "magnetic_order": "none"}, "notes_on_the_results": {"notes": ["With 2% less and more volume (steps of 0.02 in ln V), and the shape and atoms relaxed, the pressure changes by +0.48 and −0.40 GPa, which is a bulk modulus of 21.8 GPa. Each 1% of volume changes a by 0.19%, b by 0.27% and c by 0.45%, and the angles too.", "The r²SCAN+rVV10 gap changes by −45 meV when squeezed and by +45 meV when stretched, so dE/d ln V is 2.26 eV and dE/dP is −103.7 meV per GPa.", "The least direct gap changes by −43 meV when squeezed and by +43 meV when stretched, so its dE/d ln V is 2.14 eV and its dE/dP is −98.0 meV per GPa."]}, "run_times": {"this_property": ["r²SCAN+rVV10 relaxation in a fixed cell, 11 runs (58 atoms, 75 k-points): from 22 s (1 step) to 4.2 min (8 steps) on 16 vCPUs, summing to 21 min.", "r²SCAN+rVV10 single point with band energies, 3 runs (58 atoms, 18 k-points): from 11 s (bands at 37 k-points) to 22 s (bands at 80 k-points) on 16 vCPUs (AMD EPYC), summing to 44 s.", "Together these used 5.8 vCPU-hours."]}}